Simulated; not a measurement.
{"formula": "Rb3Tl2PuO6", "space_group": "C2/m", "property": "relaxed structure and formation energy", "method": {"name": "r²SCAN", "program": "dft", "known_error": "On compounds of Pa to Cm in our tests, with or without rVV10, it missed over 50 measured formation enthalpies by 0.07 to 0.08 eV per atom and 147 volumes by 2.2% on average."}, "notes": ["A learned potential took the relaxation's first steps, and DFT finished it. No distortion of lower symmetry was looked for, except any that an order of spins or orbitals brings, so the crystal may be unstable against one.", "The values with spin–orbit coupling rest on a further run, with no atom moved and the spins started along c. All the others leave it out. With Pa to Cm we haven't tested the coupling's effect on the formation energy against measurement, and it can differ much between functionals and between programs.", "The hull is built from a list of measured and predicted phases of these elements, in the same method. Most of those were relaxed by a learned potential and then loosely by DFT, which in a few left the potential's cell as it was.", "In our tests the cohesive energies of Th to Cm missed by up to 1 eV per atom.", "Without spin–orbit coupling, which lowers free atoms of Tl, Pb, Bi and Po, the cohesive energy is too high.", "The density takes Pu's mass number as 244.", "A label such as Rb1 counts that element's sites, in the structure's order.", "The formation energy is relative to bcc Rb, hcp Tl, distorted δ-Pu (not its usual form, antiferromagnetic in r²SCAN, unlike the real metal) and O₂ molecules.", "Our list of phases has no other structure of this formula, so none was compared.", "A partly filled 5f shell has several states in r²SCAN, and a calculation can end in one that is up to 0.1 eV per atom above the lowest, with another gap and another ranking of the magnetic orders.", "The moments on plutonium are the spins alone, without the orbital moment, which opposes the spin and is usually as large or larger. The real moments on plutonium, and their order, may be quite different, or they may vanish.", "Plutonium has no stable isotope, so this crystal is radioactive.", "With spin–orbit coupling a gap in r²SCAN is usually too narrow, so it needn't be nearer the real one than the gap without.", "r²SCAN can choose the wrong magnetic order, or give one to a crystal that really has none."], "caution": "Some of these results are doubtful; see the notes after them.", "structure": {"cell": {"a": 7.029, "b": 11.127, "c": 6.634, "beta": 112.02}, "sites": [["Rb", "2a", 0, 0, 0], ["Rb", "4g", 0, 0.3214, 0], ["Tl", "4h", 0, 0.1773, 0.5], ["Pu", "2d", 0, 0.5, 0.5], ["O", "4i", 0.3483, 0, 0.6885], ["O", "8j", 0.1879, 0.3666, 0.6925]], "relaxed_in": "r²SCAN", "before_relaxation": {"source": "a calculated one from the Alexandria database", "space_group": "C2/m", "cell": {"a": 7.037, "b": 11.354, "c": 6.736, "beta": 111.68}, "sites": [["Rb", "2a", 0, 0, 0], ["Rb", "4g", 0, 0.3266, 0], ["Tl", "4h", 0, 0.177, 0.5], ["Pu", "2d", 0, 0.5, 0.5], ["O", "4i", 0.3395, 0, 0.686], ["O", "8j", 0.1866, 0.3697, 0.6923]]}}, "values": {"formation_energy_eV_per_atom": -1.784, "energy_above_hull_meV_per_atom": 57, "cohesive_energy_eV_per_atom": 4.01, "band_gap_eV": 2.01, "gap_is_direct": false, "least_direct_gap_eV": 2.03, "density_g_per_cm3": 6.94, "volume_Å3_per_atom": 20.04, "magnetic_order": "ferromagnetic", "kind_of_order_is_decided_in_this_method": false, "net_moment_μB_per_formula_unit": 1.0, "formation_energy_with_spin_orbit_eV_per_atom": -1.809, "band_gap_with_spin_orbit_eV": 1.67, "dimensions_of_bonding": 3, "is_polar": false, "nearest_neighbours_Å": {"Pu–O": 1.92, "Tl–O": 2.56, "Rb–O": 2.78}, "neighbours": {"Rb1": "6 O (4 at 2.80 and 2 at 3.75 Å) and 2 Rb at 3.58 Å [4 more O at 4.26 to 4.30 Å]", "Rb2": "6 O (2 at 2.78, 2 at 2.86 and 2 at 3.16 Å)", "Tl": "6 O (2 at 2.56, 2 at 2.96 and 2 at 3.03 Å, the nearest two 69° apart)", "Pu": "6 O (2 at 1.92 and 4 at 2.08 Å) [PuO₆ octahedron]", "O1": "1 Pu at 1.92 Å, 3 Rb (2 at 2.78 and 1 at 3.75 Å) and 2 Tl at 3.03 Å", "O2": "1 Pu at 2.08 Å, 2 Tl at 2.56 and 2.96 Å and 3 Rb (1 at 2.80, 1 at 2.86 and 1 at 3.16 Å)"}, "shortest_distances_of_other_pairs_Å": {"Tl–Pu": 3.59, "Rb–Tl": 3.68, "Rb–Pu": 3.82, "Tl–Tl": 3.87}, "lowest_mixture_of_other_formulas": [{"formula": "Rb2PuO4", "space_group": "I4/mmm", "share_of_atoms": 0.527, "formation_energy_eV_per_atom": -2.46, "structure_is_from": "the Materials Project"}, {"formula": "Rb2Tl12O7", "space_group": "P-3", "share_of_atoms": 0.226, "formation_energy_eV_per_atom": -0.788, "structure_is_by_analogy": true}, {"formula": "RbTlO2", "space_group": "R-3m", "share_of_atoms": 0.15, "formation_energy_eV_per_atom": -1.12, "structure_is_from": "the Materials Project"}, {"formula": "Rb5PuO6", "space_group": "C2/m", "share_of_atoms": 0.097, "formation_energy_eV_per_atom": -2.052, "structure_is_from": "Alexandria"}], "energy_above_that_mixture_meV_per_atom": 57}, "notes_on_the_results": {"notes": ["Another state ties with parallel spins, which are shown by convention.", "The lowest orders that were compared lie within 1 meV per magnetic atom of each other, so in this method the crystal would order only below about 10 K, if at all, unless other pairs of spins couple more strongly.", "Through its 6 O, Tl shares edges with 3 Tl and 3 Pu. Through its 6 O, Pu shares edges with 6 Tl. That count leaves out Rb.", "The magnetic order is undecided, since the lowest states are too close to rank with confidence.", "The band gap is indirect, from the zone-boundary point k = (0, 1, 0) to the zone-boundary point k = (0.5, 0.5, 0). Both edges of the gap belong to the majority spin. The least direct gap within one spin lies at the zone-boundary point k = (0.5, 0.5, 0). r²SCAN puts the filled 5f levels of plutonium too high and the empty ones too low, so the real gap may be much wider than r²SCAN's, as it was by 1.5 to 2 eV in our tests of three dioxides. Here k is in the reciprocal axes of the conventional cell."]}, "run_times": {"relaxation_and_ground_state": ["The learned potential PET-OMat, first guess at the structure, which DFT may not use (12 atoms): 12 s on 4 vCPUs (AMD EPYC).", "r²SCAN single point, 9 runs: from 4 s (12 atoms, 36 k-points, light settings) to 77 s (24 atoms, 18 k-points, spin-polarised, light settings) on 4 vCPUs, summing to 4.0 min.", "r²SCAN single point, 10 runs (spin-polarised): from 19 s (24 atoms, 21 k-points, light settings) to 64 s (24 atoms, 20 k-points, light settings) on 16 vCPUs (Intel Xeon), summing to 6.4 min.", "r²SCAN relaxation (12 atoms, 36 k-points, spin-polarised, 9 steps): 60 s on 16 vCPUs (Intel Xeon).", "r²SCAN single point with band energies, 3 runs (12 atoms, 180 k-points, spin-polarised): from 22 s (bands at 10 k-points) to 35 s (bands at 76 k-points) on 16 vCPUs (Intel Xeon), summing to 85 s.", "r²SCAN single point with band energies (12 atoms, 3×3×3 k-mesh, bands at 10 k-points, spin-polarised): 20 s on 4 vCPUs (Intel Xeon).", "r²SCAN+SOC single point with band energies, 2 runs (12 atoms, 3×3×3 k-mesh): 25 s (bands at 10 k-points) and 6.0 min (with a search for the band edges over many further k-points) on 16 vCPUs.", "Together these used 4.4 vCPU-hours."]}}